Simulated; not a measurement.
{"formula": "Sr3Sc(BO3)3", "space_group": "R-3", "property": "phonon spectrum", "method": {"name": "harmonic phonons by finite displacements in r²SCAN", "program": "The DFT code for the forces and phonopy 4.13 for the interpolation, with our own scripts for the force constants and sums", "known_error": "In our tests of r²SCAN on insulators without moments, the highest optical frequency at Γ, without any longitudinal shift, was typically 1.3% from the measured one (91 crystals) and the entropy at 298 K 1.2% (62), with nine in ten within about 6 and 4%, but one soft polar mode was 30% too low."}, "notes": ["The force constants are from frozen waves at 4 distinct wavevectors, on a superlattice that is at least 15 Å across.", "The LO–TO splitting is from Born charges and ε∞ found by perturbation theory with r²SCAN.", "The optical frequencies at Γ are without the shift of the longitudinal modes.", "The sums over the modes are given whether or not the crystal survives to each temperature, and leave out anharmonicity and thermal expansion.", "An instability between the calculated wavevectors could be missed, as could a weak one to a uniform strain.", "The Debye temperature is that of a Debye spectrum with the same mean frequency, and can lie far from the usual one, which rests on the sound waves.", "The dispersion's lines are in the reciprocal axes of the conventional cell, and run from Γ up to the wave that doubles the primitive cell. A point with * is interpolated, which is least sure for the lowest branches, and can make a real mode imaginary. At ζ = 0 the longitudinal modes have their shift for that direction. Only the lowest and the highest modes are listed, and … stands for the rest.", "Wavevectors q are in the reciprocal axes of the conventional cell. After ≡ comes the shortest equivalent one.", "The remaining notes are on the crystal's structure and ground state.", "The gap in r²SCAN is typically 20 to 30% too narrow, by our tests."], "structure": {"cell": {"a": 12.119, "c": 9.193}, "sites": [["Sr", "18f", 0.0404, 0.4709, 0.3088], ["Sc", "3a", 0, 0, 0], ["Sc", "3b", 0, 0, 0.5], ["B", "18f", 0.0569, 0.1931, 0.2333], ["O", "18f", 0.006, 0.2646, 0.1857], ["O", "18f", 0.0338, 0.8788, 0.1394], ["O", "18f", 0.0526, 0.1645, 0.3799]], "relaxed_in": "r²SCAN", "starting_structure": "a measured one from the Crystallography Open Database"}, "values": {"has_imaginary_modes": false, "highest_frequency_cm-1": 1361, "optical_frequencies_at_gamma_cm-1": [99, 106, 106, 106, 106, 107, 115, 125, 125, 129, 133, 133, 140, 156, 158, 162, 162, 165, 165, 174, 180, 180, 192, 192, 197, 207, 207, 213, 213, 217, 227, 227, 235, 235, 238, 245, 245, 246, 271, 273, 285, 285, 290, 290, 301, 305, 305, 324, 324, 338, 338, 352, 356, 371, 384, 384, 435, 576, 576, 578, 578, 581, 587, 601, 610, 610, 613, 618, 618, 749, 749, 754, 764, 764, 769, 931, 935, 935, 936, 936, 946, 1196, 1199, 1199, 1220, 1220, 1292, 1292, 1293, 1293, 1298, 1307, 1317], "highest_longitudinal_frequency_at_gamma_cm-1": 1350, "frequencies_at_zone_boundary_cm-1": {"q = (1/2, 0, 1/2)": [66, 78, 82, 84, 98, 98, 102, 117, 118, 118, 120, 121, 130, 139, 141, 141, 144, 149, 155, 156, 163, 169, 172, 178, 182, 187, 189, 199, 201, 204, 208, 213, 221, 225, 230, 231, 244, 248, 248, 251, 253, 261, 266, 270, 285, 288, 297, 304, 314, 324, 324, 330, 340, 356, 362, 371, 382, 391, 409, 434, 572, 575, 578, 579, 585, 589, 600, 606, 614, 617, 619, 621, 748, 753, 758, 765, 768, 768, 931, 933, 936, 936, 939, 944, 1206, 1210, 1211, 1212, 1258, 1260, 1277, 1294, 1300, 1314, 1326, 1354], "q = (0, 0, 3/2) ≡ (0, 1, 1/2)": [73, 73, 84, 94, 94, 95, 104, 107, 107, 109, 109, 137, 137, 137, 141, 141, 145, 153, 160, 160, 163, 166, 167, 167, 190, 192, 192, 196, 196, 198, 215, 215, 227, 227, 227, 238, 238, 239, 245, 245, 249, 261, 279, 279, 281, 281, 283, 317, 317, 329, 330, 330, 356, 356, 358, 365, 378, 387, 387, 440, 575, 575, 579, 579, 590, 591, 604, 604, 611, 615, 615, 623, 749, 749, 756, 769, 770, 770, 932, 932, 933, 941, 941, 941, 1208, 1208, 1210, 1210, 1234, 1239, 1285, 1285, 1314, 1328, 1328, 1346], "q = (0, 1/2, 1) ≡ (1/2, 1/2, 0)": [75, 80, 85, 91, 95, 99, 101, 106, 110, 114, 119, 124, 134, 134, 139, 140, 144, 145, 151, 163, 171, 173, 174, 176, 176, 181, 182, 194, 207, 209, 211, 214, 217, 225, 232, 235, 238, 244, 251, 256, 258, 260, 270, 277, 278, 288, 297, 306, 312, 323, 330, 331, 338, 344, 345, 369, 376, 389, 429, 433, 572, 576, 579, 579, 587, 591, 605, 608, 610, 611, 619, 620, 748, 751, 760, 765, 768, 775, 932, 933, 936, 938, 940, 945, 1197, 1201, 1202, 1216, 1220, 1274, 1285, 1290, 1303, 1323, 1328, 1353]}, "dispersion_cm-1": {"(ζ, 0, 0)": {"ζ = 0": [0, 0, 0, 99, 106, 106, 106, 107, 109, 115, 125, 129, 129, 133, 133, 140, 156, 158, 162, 162, "…", 1293, 1298, 1307, 1317, 1350], "ζ = 3/4*": [68, 82, 92, 94, 98, 101, 103, 107, 110, 112, 114, 121, 129, 136, 140, "…", 1286, 1310, 1318, 1329, 1353], "ζ = 3/2": [75, 80, 85, 91, 95, 99, 101, 105, 110, 114, 119, 124, 134, 134, 139, "…", 1290, 1303, 1323, 1328, 1353]}, "(ζ, ζ, 0)": {"ζ = 0": [0, 0, 0, 99, 106, 106, 106, 107, 109, 115, 125, 129, 129, 133, 133, 140, 156, 158, 162, 162, "…", 1293, 1298, 1307, 1317, 1350], "ζ = 1/3*": [55, 61, 88, 94, 100, 102, 104, 106, 109, 114, 117, 123, 130, 135, 137, "…", 1290, 1303, 1316, 1332, 1350], "ζ = 1/2": [75, 80, 85, 91, 95, 99, 101, 105, 110, 114, 119, 124, 134, 134, 139, "…", 1290, 1303, 1323, 1328, 1353]}, "(0, 0, ζ)": {"ζ = 0": [0, 0, 0, 99, 106, 106, 106, 106, 108, 115, 125, 125, 133, 133, 140, 144, 156, 162, 162, 165, 165, 165, 175, "…", 1293, 1293, 1293, 1298, 1317, 1347], "ζ = 3/4*": [84, 84, 89, 91, 91, 102, 104, 106, 106, 114, 114, 122, 136, 137, 137, 141, 141, 146, 156, 162, 164, 164, "…", 1280, 1280, 1288, 1310, 1318, 1318, 1360], "ζ = 3/2": [73, 73, 84, 94, 94, 95, 104, 107, 107, 109, 109, 137, 137, 137, 141, 141, 145, 153, 160, 160, 163, 166, "…", 1239, 1285, 1285, 1314, 1328, 1328, 1346]}}, "density_of_states": {"bin_width_cm-1": 100, "percent_of_modes": [6, 24, 19, 12, 2, 6, 6, 6, 0, 6, 0, 0, 8, 4]}, "mean_frequency_cm-1": 475, "mean_frequency_by_element_cm-1": {"Sr": 136, "Sc": 290, "B": 899, "O": 467}, "debye_temperature_of_the_mean_frequency_K": 911, "widest_gap_cm-1": 250, "branch_groups": [{"branches": 60, "range_cm-1": [0, 451], "kinetic_energy_percent": {"O": 55, "Sr": 30}}, {"branches": 6, "range_cm-1": [572, 592], "kinetic_energy_percent": {"O": 90}}, {"branches": 6, "range_cm-1": [598, 626], "kinetic_energy_percent": {"O": 89}}, {"branches": 6, "range_cm-1": [748, 775], "kinetic_energy_percent": {"B": 77, "O": 23}}, {"branches": 6, "range_cm-1": [931, 946], "kinetic_energy_percent": {"O": 99}}, {"branches": 11, "range_cm-1": [1196, 1332], "kinetic_energy_percent": {"B": 74, "O": 26}}, {"branches": 1, "range_cm-1": [1346, 1361], "kinetic_energy_percent": {"B": 70, "O": 30}}], "zero_point_energy_meV_per_atom": 88.4, "vibrational_free_energy_meV_per_atom": {"50 K": 88, "100 K": 87, "200 K": 78, "298 K": 62, "600 K": -18, "1000 K": -175}, "vibrational_entropy_J_per_K_mol_atoms": {"50 K": 1.1, "100 K": 4.7, "200 K": 12.2, "298 K": 18.3, "600 K": 31.8, "1000 K": 43.4}, "isochoric_heat_capacity_J_per_K_mol_atoms": {"50 K": 2.8, "100 K": 7.9, "200 K": 13.7, "298 K": 16.9, "600 K": 21.6, "1000 K": 23.5}, "isochoric_specific_heat_at_298_K_J_per_g_K": 0.557, "mean_on_site_force_constant_N_per_m": {"Sr": 116, "Sc": 267, "B": 618, "O": 301}, "rms_displacement_along_one_axis_at_298_K_Å": {"Sr": 0.084, "Sc": 0.069, "B": 0.077, "O": 0.092}, "rms_displacement_along_one_axis_at_0_K_Å": {"Sr": 0.04, "Sc": 0.04, "B": 0.053, "O": 0.059}, "rms_displacement_by_axis_at_298_K_Å": {"Sr": {"c": 0.083, "perpendicular to c": 0.084}, "Sc": {"c": 0.066, "perpendicular to c": 0.071}, "B": {"c": 0.075, "perpendicular to c": 0.077}, "O": {"c": 0.086, "perpendicular to c": 0.095}}}, "ground_state": {"method": "r²SCAN", "program": "dft", "energy_above_hull_meV_per_atom": 0, "magnetic_order": "none"}, "notes_on_the_results": {"notes": ["The zone's boundary is listed only where a wave doubles the cell. The softest mode there has 71% of its kinetic energy on Sr and 19% on O. Sr moves furthest."]}, "run_times": {"this_property": ["r²SCAN single point (32 atoms, 32 k-points): 26 s on 4 vCPUs (AMD EPYC).", "r²SCAN single point, 149 runs: from 12 s (32 atoms, 32 k-points) to 1.8 min (64 atoms, 16 k-points) on 16 vCPUs, summing to 88 min.", "r²SCAN DFPT permittivity and Born charges with their ground state (32 atoms, 3×3×3 k-mesh, further k-points of its own for the field's response): 15 s on 16 vCPUs (AMD EPYC).", "phonopy, phonon spectrum and thermal properties from given force constants (32 atoms): 8 s on 4 vCPUs (AMD EPYC).", "phonopy, phonon density of states from given force constants (32 atoms): 5 s on 4 vCPUs (AMD EPYC).", "phonopy, phonon dispersion from given force constants (32 atoms): 3 s on 4 vCPUs (AMD EPYC).", "Together these used 23 vCPU-hours."]}}